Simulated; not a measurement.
{"formula": "KLaZnS3", "space_group": "Pnma", "property": "relaxed structure and formation energy", "method": {"name": "r²SCAN", "program": "dft", "known_error": "On compounds other than oxides and halides in our tests, it missed measured formation enthalpies by 0.06 eV per atom and volumes by 1.6% on average. Its competing phases and elements may have used any of our builds. Put on one zero, their energies agreed within 0.13 meV per atom in nine of ten, but about one magnetic run in fifty ended in another state."}, "notes": ["A learned potential took the relaxation's first steps, and DFT finished it. No distortion of lower symmetry was looked for, except any that an order of spins or orbitals brings, so the crystal may be unstable against one.", "The hull is built from a list of measured and predicted phases of these elements, in the same method. Most of those were relaxed by a learned potential and then loosely by DFT, which in a few left the potential's cell as it was.", "A label such as S1 counts that element's sites, in the structure's order.", "Our list of phases has no other structure of this formula, so none was compared.", "The gap in r²SCAN is typically 20 to 30% too narrow, by our tests."], "structure": {"cell": {"a": 11.416, "b": 4.207, "c": 12.152}, "sites": [["K", "4c", 0.1655, 0.25, 0.0076], ["La", "4c", 0.0199, 0.25, 0.6733], ["Zn", "4c", 0.2465, 0.25, 0.2955], ["S", "4c", 0.1127, 0.25, 0.4403], ["S", "4c", 0.2855, 0.25, 0.7026], ["S", "4c", 0.4435, 0.25, 0.333]], "relaxed_in": "r²SCAN", "before_relaxation": {"source": "a calculated one from the Open Quantum Materials Database", "space_group": "Pnma", "cell": {"a": 11.41, "b": 4.229, "c": 12.182}, "sites": [["K", "4c", 0.1652, 0.25, 0.0067], ["La", "4c", 0.0196, 0.25, 0.6727], ["Zn", "4c", 0.2462, 0.25, 0.2952], ["S", "4c", 0.1111, 0.25, 0.4407], ["S", "4c", 0.2859, 0.25, 0.7017], ["S", "4c", 0.4454, 0.25, 0.3313]]}}, "values": {"formation_energy_eV_per_atom": -1.779, "energy_above_hull_meV_per_atom": 16, "cohesive_energy_eV_per_atom": 4.3, "band_gap_eV": 2.75, "gap_is_direct": true, "least_direct_gap_eV": 2.75, "density_g_per_cm3": 3.86, "volume_Å3_per_atom": 24.32, "magnetic_order": "none", "dimensions_of_bonding": 3, "is_polar": false, "nearest_neighbours_Å": {"Zn–S": 2.3, "La–S": 2.89, "K–S": 3.19}, "neighbours": {"K": "7 S at 3.19 to 3.39 Å [1 more S at 3.95 Å]", "La": "7 S at 2.89 to 3.07 Å", "Zn": "4 S (1 at 2.30, 1 at 2.33 and 2 at 2.41 Å) [ZnS₄ tetrahedron, angles 104 to 121°]", "S1": "1 Zn at 2.33 Å, 3 La (2 at 2.94 and 1 at 3.02 Å) and 2 K at 3.39 Å", "S2": "2 Zn at 2.41 Å (121° apart), 2 La at 3.05 and 3.07 Å and 2 K at 3.22 Å", "S3": "1 Zn at 2.30 Å, 2 La at 2.89 Å and 3 K (1 at 3.19 and 2 at 3.24 Å)"}, "shortest_distances_of_other_pairs_Å": {"K–Zn": 3.48, "La–Zn": 3.71}, "lowest_mixture_of_other_formulas": [{"formula": "KLaS2", "space_group": "R-3m", "share_of_atoms": 0.667, "formation_energy_eV_per_atom": -2.201, "structure_is_from": "the Materials Project"}, {"formula": "ZnS", "space_group": "F-43m", "share_of_atoms": 0.333, "formation_energy_eV_per_atom": -0.982, "structure_is_from": "the Materials Project"}], "energy_above_that_mixture_meV_per_atom": 16}, "notes_on_the_results": {"notes": ["Through its 7 S, La shares edges with 4 La and 4 Zn, and corners with 2 La and 1 Zn. Through its 4 S, Zn shares edges with 4 La, and corners with 1 La and 2 Zn (Zn–S–Zn 121°). That count leaves out K.", "The formation energy is relative to bcc K, double hcp La, hcp Zn and orthorhombic S₈.", "No moments survive from a start with parallel spins.", "The band gap is direct, at Γ."]}, "run_times": {"relaxation_and_ground_state": ["The learned potential PET-MAD, first guess at the structure, which DFT may not use (24 atoms): 6 s on 4 vCPUs (AMD EPYC).", "r²SCAN single point (24 atoms, 20 k-points, spin-polarised): 36 s on 4 vCPUs (Intel Xeon).", "r²SCAN single point (24 atoms, 84 k-points): 12 s on 16 vCPUs (Intel Xeon).", "r²SCAN relaxation (24 atoms, 20 k-points, 5 steps): 22 s on 16 vCPUs (Intel Xeon).", "r²SCAN single point with band energies (24 atoms, 20 k-points, bands at 54 k-points): 9 s on 16 vCPUs (AMD EPYC).", "r²SCAN single point with band energies (24 atoms, 20 k-points, bands at 4 k-points): 31 s on 4 vCPUs (Intel Xeon).", "Together these used 16 vCPU-minutes."]}}